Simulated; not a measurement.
{"formula": "C14H12CdN8S2", "space_group": "P-1", "property": "Seebeck coefficient against doping and temperature", "of": {"carriers": "holes"}, "method": {"name": "Boltzmann equation at a constant relaxation time, on r²SCAN's bands with spin–orbit coupling and without rVV10", "program": "The DFT code and BoltzTraP2 26.3.1", "known_error": "In our only tests with gaps over 1 eV in r²SCAN, on three oxides and TiCoSb, whose gaps reach 2.2 eV, it fell short of all 14 measured coefficients, typically by a third. Our checks add no k-points between the lines that a note describes, so a value can occasionally be off by several times what they show, above all where many bands cross near an edge, as in a supercell."}, "notes": ["Each mass is that of one parabolic band with as many holes and the same conductivity or Seebeck coefficient.", "While one sign of carrier conducts, the coefficient depends on how the relaxation time changes with energy, and not on its length. The second set of values has scattering in proportion to the density of states, which in doped crystals missed measurements by more, nearly always falling short, and sometimes had the wrong sign.", "Doping only moves the Fermi level in the static crystal's bands, which is crude at 10²¹ per cm³. Phonon drag and polarons are left out, and whether the crystal can be so doped or so heated isn't calculated.", "The remaining notes are on the crystal's structure and ground state.", "The gap in r²SCAN+rVV10 is typically 20 to 30% too narrow, by our tests."], "caution": "Some of these results are doubtful; see the notes after them.", "structure": {"cell": {"a": 5.959, "b": 7.328, "c": 10.306, "alpha": 70.77, "beta": 81.74, "gamma": 84.43}, "sites": [["Cd", "1a", 0, 0, 0], ["C", "2i", 0.1018, 0.2002, 0.3646], ["C", "2i", 0.1175, 0.1133, 0.2612], ["C", "2i", 0.2196, 0.7328, 0.8048], ["C", "2i", 0.2319, 0.6452, 0.703], ["C", "2i", 0.2733, 0.2885, 0.5461], ["C", "2i", 0.2771, 0.162, 0.4589], ["C", "2i", 0.5009, 0.2249, 0.8837], ["N", "2i", 0.0433, 0.8532, 0.8223], ["N", "2i", 0.0735, 0.6778, 0.6187], ["N", "2i", 0.319, 0.1648, 0.9096], ["N", "2i", 0.4196, 0.0179, 0.4554], ["H", "2i", 0.1236, 0.2634, 0.6236], ["H", "2i", 0.2607, 0.016, 0.2471], ["H", "2i", 0.252, 0.4403, 0.4834], ["H", "2i", 0.35, 0.7057, 0.8732], ["H", "2i", 0.375, 0.5472, 0.6893], ["H", "2i", 0.4258, 0.2608, 0.5976], ["S", "2i", 0.2485, 0.6853, 0.1584]], "relaxed_in": "r²SCAN+rVV10", "starting_structure": "a measured one from the Crystallography Open Database"}, "values": {"net_doping_per_cm3": [1e+18, 1e+19, 1e+20, 1e+21], "seebeck_coefficient_microvolt_per_K": {"300 K": [721, 522, 322, 108], "600 K": [785, 587, 389, 200], "900 K": [880, 682, 485, 302]}, "seebeck_coefficient_with_scattering_by_density_of_states_microvolt_per_K": {"300 K": [724, 526, 327, 121], "600 K": [954, 756, 560, 388], "900 K": [988, 790, 591, 387]}, "seebeck_coefficient_by_axis_microvolt_per_K": {"best conducting": {"300 K": [724, 526, 326, 111], "600 K": [780, 582, 384, 192], "900 K": [871, 673, 476, 293]}, "second": {"300 K": [703, 504, 305, 93], "600 K": [770, 572, 375, 206], "900 K": [959, 761, 564, 372]}, "third": {"300 K": [700, 502, 302, 93], "600 K": [883, 685, 489, 301], "900 K": [861, 663, 466, 279]}}, "conductivity_over_relaxation_time_1e18_per_ohm_m_s": {"300 K": [0.00056, 0.0056, 0.055, 0.44], "600 K": [0.00033, 0.0033, 0.033, 0.28], "900 K": [0.00036, 0.0036, 0.036, 0.36]}, "conductivity_over_relaxation_time_by_axis_1e18_per_ohm_m_s": {"best conducting": {"300 K": [0.0014, 0.014, 0.14, 1.1], "600 K": [0.00085, 0.0085, 0.084, 0.72], "900 K": [0.00088, 0.0088, 0.088, 0.87]}, "second": {"300 K": [0.00017, 0.0017, 0.017, 0.12], "600 K": [9.1e-05, 0.0009, 0.0089, 0.074], "900 K": [0.00012, 0.0012, 0.012, 0.13]}, "third": {"300 K": [7.8e-05, 0.00078, 0.0075, 0.052], "600 K": [5.9e-05, 0.00059, 0.0058, 0.055], "900 K": [7.8e-05, 0.00078, 0.0077, 0.074]}}, "undoped_seebeck_coefficient_microvolt_per_K": {"900 K": -926}, "undoped_seebeck_coefficient_with_scattering_by_density_of_states_microvolt_per_K": {"900 K": -923}, "undoped_seebeck_coefficient_by_axis_microvolt_per_K": {"best conducting": {"900 K": -930}, "second": {"900 K": -1049}, "third": {"900 K": 93}}, "undoped_conductivity_over_relaxation_time_1e18_per_ohm_m_s": {"900 K": 1e-05}, "undoped_conductivity_over_relaxation_time_by_axis_1e18_per_ohm_m_s": {"best conducting": {"900 K": 2.5e-05}, "second": {"900 K": 6e-06}, "third": {"900 K": 8.3e-07}}, "undoped_carriers_of_each_sign_per_cm3": {"900 K": 3500000000000000.0}, "fermi_level_below_the_valence_band_top_eV": {"300 K": [-0.19, -0.13, -0.07, 0.0], "600 K": [-0.41, -0.29, -0.17, -0.03], "900 K": [-0.62, -0.45, -0.27, -0.07]}, "conductivity_mass_in_electron_masses": {"300 K": [50, 50, 51, 65], "600 K": [85, 85, 86, 99], "900 K": [78, 78, 79, 78]}, "seebeck_mass_in_electron_masses": {"300 K": [5.8, 5.8, 5.7, 4.0], "600 K": [4.8, 4.8, 4.8, 4.8], "900 K": [6.7, 6.7, 6.7, 7.4]}, "highest_power_factor_over_relaxation_time_1e10_W_per_m_K2_s": {"300 K": 0.8, "600 K": 1.1, "900 K": 3.3}, "doping_at_that_power_factor_per_cm3": {"300 K": 4e+20, "600 K": 1e+21, "900 K": 1e+21}, "seebeck_coefficient_at_that_power_factor_microvolt_per_K": {"300 K": 202, "600 K": 200, "900 K": 302}, "gap_of_these_bands_eV": 2.08}, "ground_state": {"method": "r²SCAN+rVV10", "program": "dft", "energy_above_hull_meV_per_atom": 273, "magnetic_order": "none"}, "notes_on_the_results": {"notes": ["The holes are so heavy that they may hop rather than move in bands, which the calculation assumes.", "The bands have a gap of 2.08 eV, against a gap of 2.08 eV without spin–orbit coupling.", "Within 0.3 eV of their top, the valence bands have maxima at the zone-boundary point k = (0.5, 0.5, 0.5) (one valley) and at the zone-boundary point k = (0, 0.5, 0.5) (one valley, 0.19 eV lower). Here k is in the reciprocal axes of the conventional cell. Valleys with a barrier of under 15 meV between them count as one. Where two bands cross, the interpolation can make the crossing look like a valley.", "The sums count the calculated bands' states within 1.2 eV of the band edges, with BoltzTraP2's limit on the Fermi function's argument (fd._FD_XMAX) set to 60. For the second set, our script finds the mean squared velocity at each energy in bins of 0.005 meV, on up to eight randomly shifted k-meshes.", "BoltzTraP2 interpolated the bands from 350 k-points that symmetry leaves distinct, and misses further points near the edges by about 1 meV. The crystal's lattice planes lie up to 9.7 Å apart, so each k-point near a band edge was put on a line of 12 across the zone, at right angles to those planes. As a check, the sums were repeated with lines of half as many, and with a Fourier series that is smoother from one line to the next, each time with other random shifts. That changes the given tables of Seebeck coefficients and conductivities by 3% or less, with a coefficient's size taken as at least 86 μV/K and at most 500.", "The undoped values hang on the gap, and the coefficient above all on the assumption that electrons and holes have the same relaxation time. At 900 K they hold only for a perfect crystal, since a real one's defects can outnumber so few carriers. At 300 and 600 K so few carriers cross the gap that they aren't given.", "The values without an axis are for grains of all orientations side by side. In so low a symmetry the axes are the conductivity's principal ones, which are found anew at each doping and temperature. It can conduct under 5% as well along the third as it does at best, so the coefficient there is of little use.", "The highest power factor is sought among the dopings of 10¹⁷ to 10²¹ per cm³ that give the coefficient the carriers' own sign, and leave the Fermi level within 0.5 eV of the gap. At 600 and 900 K it is still rising at one of those limits.", "The remaining notes are on the crystal's structure and ground state.", "Its volume ends 5% smaller than in the measured structure from which it began. The calculation leaves out thermal and zero-point expansion."]}, "run_times": {"this_property": ["r²SCAN single point, 2 runs (37 atoms): 6 s (24 k-points) and 11 s (105 k-points) on 16 vCPUs (AMD EPYC).", "r²SCAN single point with band energies, 2 runs (37 atoms, 24 k-points): 12 s (bands at 46 k-points) and 21 s (bands at 106 k-points) on 16 vCPUs (AMD EPYC).", "r²SCAN+SOC single point with band energies, 2 runs (37 atoms, 24 k-points): 44 s (bands at 62 k-points) and 46 s (bands at 53 k-points) on 16 vCPUs.", "r²SCAN+SOC single point with band energies, 2 runs (37 atoms, 24 k-points): 78 s (bands at 132 k-points) and 3.1 min (bands at 133 k-points) on 16 vCPUs (Intel Xeon).", "BoltzTraP2, band interpolation and Boltzmann transport, 3 runs (37 atoms, 11 bands): from 10 s (176 irreducible k-points) to 12 s (350 irreducible k-points) on 4 vCPUs (AMD EPYC), summing to 33 s.", "BoltzTraP2, band interpolation and search for valleys (37 atoms, 11 bands, 91 irreducible k-points): 2 s on 4 vCPUs (AMD EPYC).", "Together these used 1.8 vCPU-hours."]}}